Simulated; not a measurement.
{"property": "hyperfine couplings of a paramagnetic defect, as ESR and ENDOR would see them", "host": "wurtzite ZnO", "formula": "ZnO", "defect": "S on a site of O next to a vacancy of Zn", "symbol": "S_O–v_Zn", "charge": -1, "spin_S": "1/2", "method": "Every coupling is calculated by DFT, and not measured, in the plane-wave PAW program VASP 6.6.1 (a patched build), with the tensors as in Szász, Hornos, Marsman and Gali (Phys. Rev. B 88, 075202). Each is under its method's name: the screened hybrid HSE06; DD-PBE0, an unscreened hybrid with a share of 1/ε∞ = 0.229 of exact exchange (with ε∞ from r²SCAN in our DFT code); the meta-GGA r²SCAN; or the GGA PBEsol. With less exact exchange a trapped carrier tends to spread further. The cell has 140 sites, on r²SCAN's lattice from our DFT code, with the Γ point alone, a cutoff of 400 eV and the PAW files O, S_GW and Zn_GW. The starting structure and the spin came from an earlier search over sites, shapes and spins, in r²SCAN and HSE06 in our DFT code. HSE06 relaxed it at that spin, aiming at forces under 0.05 eV/Å. Each method was then made self-consistent at that one structure and spin, from HSE06's orbitals. To show the one k-point's error, which is probably smaller in the hybrids, PBEsol was also run on a 2×2×2 Monkhorst–Pack mesh. The contact term includes VASP's perturbative term for the core's polarisation at O, which VASP finds with a GGA's potential in every method. It leaves out the frozen core's polarisation at S and Zn. The calculation is scalar-relativistic, with no spin–orbit coupling, and so has no g shift and no orbital term. It has no vibrations either. Nuclear spins, moments and abundances are from EasySpin's table, after Stone (IAEA INDC(NDS)-0658 and 0650). For Zn the quadrupole moment is from Stone's later table (INDC(NDS)-0833).", "lab_check": "For nuclei other than transition-metal guests' own, the method passed its check against 73 measured couplings of 45 centres: HSE06's median error in a coupling's size was 7%, with 65 within 30%. DD-PBE0's was 7%, r²SCAN's 10% and PBEsol's 19%. HSE06's median error in 16 measured quadrupole couplings' sizes was 8%, and 58 of 71 centres had the point group of their source's model. Signs weren't checked, and many of the measured values were read from abstracts or from others' tables. Another 8 measured centres have no finished calculation.", "known_error": "In tests in HSE06 on a few centres, the largest coupling of the atom with the most spin changed by up to 7% in a cell twice as large (5 centres, in SiC, AlN, Si₃N₄ and HfO₂), by up to 3% with a higher cutoff and finer grids (9 centres), and by under 1% when relaxed further (10). In the first two of those tests, weaker couplings changed by up to 11% and 6%. All of those were at the Γ point. For five more centres in smaller cells of InGaZnO₄, In₂O₃ and ZnO, three of them at a mean-value point, the higher cutoff and finer grids changed none by over 4%. In narrower gaps the spin reaches further, and the errors are larger: for Se⁺ in Si, in PBEsol, 512 sites on a mesh changed the nearest Si's coupling by about 20%, and a weaker one by over a factor of two. Each PAW file was tested on a few small radicals or free ions, against all-electron X2C in PySCF in the same functional, with the coupling's operator by our own code. Each isotope below has VASP's error in a for the worst test with s-like spin, and for the worst with pure p or d spin, whose a comes from polarisation alone, where there was such a test. Those errors are percentages of the all-electron HSE06 value, and a positive one lies on the side away from zero. With p or d spin, much of r²SCAN's and PBEsol's difference from HSE06 in a is this error in the core's treatment, so b and the atoms' spins compare the functionals more fairly. The field gradients weren't tested in that way. Quadrupole couplings of B, Zn, Ga, Ge and In may be somewhat off. Searching 61 defects again, with three times the random moves, found a lower state at 7 of their 183 stable charges (4%).", "definitions": "Couplings are for H = S·A·I, with the state's whole spin S, and include the sign of the isotope's magnetic moment. The isotropic part a is the contact term. The axial part b is half of the dipolar principal value of largest size, so an axial tensor has a + 2b along its axis and a − b across it. At g = 2, 28.0 MHz splits a line by 1 mT. Vzz is the electric field gradient's principal value of largest size, and η is |Vxx − Vyy|/|Vzz|. In the methods other than HSE06, b and Vzz are from the principal values whose axes lie nearest to HSE06's. An atom's spin is the net spin, in electrons, of all the space that is nearer to it than to any other atom, so a vacancy's is shared among its neighbours. The parts by angular momentum are those within its PAW sphere, which misses much of a diffuse orbital and can take in some of a neighbour's. Places are in Å from the defect's middle. They and the axes are in the Cartesian frame of the primitive cell below. A small v is a vacancy.", "notes": ["In the search this charge was never the lowest, at any Fermi level in the gap, so it would be seen only out of equilibrium, as after light or irradiation."], "structure_in_HSE06": {"in_words": "One S lies 0.46 Å from a 4-fold site of O, with 3 Zn at 2.30 to 2.31 Å. A 4-fold site of Zn is empty, 1.51 Å from the S.", "atoms_as_element_x_y_z_spin": ["S 0.00 0.72 -0.24 0.56", "O -1.75 -1.71 -0.46 0.09", "O 1.76 -1.71 -0.46 0.09", "O 0.00 -0.67 2.42 0.10", "Zn -1.76 2.08 0.34 0.02", "Zn 1.76 2.08 0.34 0.02", "Zn 0.00 1.05 -2.52 0.02"]}, "spin_on_all_atoms_by_element": {"HSE06": {"O": 0.37, "S": 0.56, "Zn": 0.07}, "DD-PBE0": {"O": 0.38, "S": 0.55, "Zn": 0.07}, "r²SCAN": {"O": 0.48, "S": 0.43, "Zn": 0.1}, "PBEsol": {"O": 0.51, "S": 0.37, "Zn": 0.13}, "PBEsol on the mesh": {"O": 0.51, "S": 0.37, "Zn": 0.13}}, "isotopes": {"³³S": {"I": "3/2", "γ/2π_MHz/T": 3.272, "Q_barn": -0.0678, "natural_abundance_percent": 0.76, "tests_on_radicals": {"with s-like spin": {"all_electron_a_in_HSE06_MHz": 230, "VASP's_error_percent": {"HSE06": 1, "r²SCAN": -3, "PBEsol": 3}}, "with pure p spin": {"all_electron_a_in_HSE06_MHz": 34.3, "VASP's_error_percent": {"HSE06": -1, "r²SCAN": -18, "PBEsol": 18}}, "VASP's_error_in_b_in_HSE06_percent": 0}}, "¹⁷O": {"I": "5/2", "γ/2π_MHz/T": -5.774, "Q_barn": -0.0256, "natural_abundance_percent": 0.038, "tests_on_radicals": {"with s-like spin": {"all_electron_a_in_HSE06_MHz": -275, "VASP's_error_percent": {"HSE06": 3, "r²SCAN": 15, "PBEsol": 6}}, "with pure p spin": {"all_electron_a_in_HSE06_MHz": -58.8, "VASP's_error_percent": {"HSE06": 5, "r²SCAN": 69, "PBEsol": 19}}, "VASP's_error_in_b_in_HSE06_percent": 2}}, "⁶⁷Zn": {"I": "5/2", "γ/2π_MHz/T": 2.669, "Q_barn": 0.122, "natural_abundance_percent": 4.1, "tests_on_radicals": {"with s-like spin": {"all_electron_a_in_HSE06_MHz": 577, "VASP's_error_percent": {"HSE06": -2, "r²SCAN": -1, "PBEsol": 0}}, "VASP's_error_in_b_in_HSE06_percent": 3}}}, "about_the_shells": "No symmetry was imposed on the runs. The approximate point group has those of the crystal's operations that keep the nearby atoms within 0.07 Å (0.2 Å in a flexible network, if its bonds match), and the main spins and their couplings within 15%, in HSE06 or on a mesh if one was run. Spins and tensors are averaged over it, since the supercell and its k-point often have less symmetry than the defect. Where they split like nuclei by more than that, the group found is too low. A shell is the nuclei of one element that lie about as far from the defect's middle and whose principal values match within about 5% of the largest, by symmetry or by chance. Its values are their mean, and its place, neighbours and axis are those of one of them. Only the defect's own atoms, those with the most spin and the most strongly coupled are given, and none that lies nearly as close to the defect's image in the next cell. The values are for one frozen structure, whose spin can be gathered on fewer atoms than ESR finds. A real centre that hops or tunnels between like distortions shows their average, and one on another of the host's sites may differ.", "approximate_point_group": "Cs", "shells": [{"nucleus": "³³S", "count": 1, "role": "the defect's own and the one with the most spin in HSE06", "place_Å": "0.00 0.72 -0.24", "neighbours": "3 Zn at 2.30 to 2.31 Å", "spin_on_each_atom": {"HSE06": 0.558, "DD-PBE0": 0.548, "r²SCAN": 0.426, "PBEsol": 0.366, "PBEsol on the mesh": 0.367}, "spin_in_its_sphere_in_HSE06": {"s": 0.026, "p": 0.353, "d": -0.001}, "isotropic_a_MHz": {"HSE06": 91.0, "DD-PBE0": 87.8, "r²SCAN": 90.8, "PBEsol": 63.9, "PBEsol on the mesh": 66.7}, "axial_b_MHz": {"HSE06": 55.8, "DD-PBE0": 54.8, "r²SCAN": 41.9, "PBEsol": 36.6, "PBEsol on the mesh": 36.4}, "principal_values_in_HSE06_MHz": [203, 35.2, 35.2], "axis_of_b_in_HSE06": "0.00 0.94 -0.34", "quadrupole_coupling_eQVzz/h_MHz": {"HSE06": -30.8, "DD-PBE0": -30.1, "r²SCAN": -21.0, "PBEsol": -17.6, "PBEsol on the mesh": -17.6}, "η_in_HSE06": 0.02}, {"nucleus": "¹⁷O", "count": 1, "place_Å": "0.00 -0.67 2.42", "from_the_nearest_atom_with_the_most_spin_Å": 2.99, "neighbours": "3 Zn at 1.90 Å", "spin_on_each_atom": {"HSE06": 0.099, "DD-PBE0": 0.1, "r²SCAN": 0.111, "PBEsol": 0.105, "PBEsol on the mesh": 0.113}, "spin_in_its_sphere_in_HSE06": {"s": 0.003, "p": 0.087}, "isotropic_a_MHz": {"HSE06": -20.5, "DD-PBE0": -19.8, "r²SCAN": -22.8, "PBEsol": -13.2, "PBEsol on the mesh": -12.7}, "core's_part_of_a_in_HSE06_MHz": 14.2, "axial_b_MHz": {"HSE06": -16.4, "DD-PBE0": -16.6, "r²SCAN": -17.8, "PBEsol": -16.1, "PBEsol on the mesh": -17.3}, "principal_values_in_HSE06_MHz": [-53.3, -4.09, -4.0], "axis_of_b_in_HSE06": "0.00 -0.33 0.95", "quadrupole_coupling_eQVzz/h_MHz": {"HSE06": 2.7, "DD-PBE0": 2.69, "r²SCAN": 2.61, "PBEsol": 2.78, "PBEsol on the mesh": 2.63}, "η_in_HSE06": 0.21}, {"nucleus": "¹⁷O", "count": 2, "place_Å": "1.76 -1.71 -0.46", "from_the_nearest_atom_with_the_most_spin_Å": 3.01, "neighbours": "3 Zn at 1.89 to 1.90 Å", "spin_on_each_atom": {"HSE06": 0.086, "DD-PBE0": 0.088, "r²SCAN": 0.107, "PBEsol": 0.106, "PBEsol on the mesh": 0.108}, "spin_in_its_sphere_in_HSE06": {"s": 0.003, "p": 0.076}, "isotropic_a_MHz": {"HSE06": -19.7, "DD-PBE0": -19.3, "r²SCAN": -23.4, "PBEsol": -14.8, "PBEsol on the mesh": -14.1}, "core's_part_of_a_in_HSE06_MHz": 12.4, "axial_b_MHz": {"HSE06": -14.4, "DD-PBE0": -14.6, "r²SCAN": -17.1, "PBEsol": -16.2, "PBEsol on the mesh": -16.4}, "principal_values_in_HSE06_MHz": [-48.4, -5.43, -5.31], "axis_of_b_in_HSE06": "-0.68 0.71 0.20", "quadrupole_coupling_eQVzz/h_MHz": {"HSE06": 2.83, "DD-PBE0": 2.82, "r²SCAN": 2.54, "PBEsol": 2.68, "PBEsol on the mesh": 2.57}, "η_in_HSE06": 0.04}, {"nucleus": "¹⁷O", "count": 2, "place_Å": "1.62 3.91 -0.36", "from_the_nearest_atom_with_the_most_spin_Å": 3.59, "neighbours": "4 Zn at 1.96 to 1.99 Å", "spin_on_each_atom": {"HSE06": 0.022, "DD-PBE0": 0.022, "r²SCAN": 0.025, "PBEsol": 0.026, "PBEsol on the mesh": 0.023}, "spin_in_its_sphere_in_HSE06": {"s": 0.001, "p": 0.02}, "isotropic_a_MHz": {"HSE06": -4.34, "DD-PBE0": -4.21, "r²SCAN": -4.69, "PBEsol": -2.56, "PBEsol on the mesh": -3.88}, "core's_part_of_a_in_HSE06_MHz": 3.3, "axial_b_MHz": {"HSE06": -3.89, "DD-PBE0": -3.92, "r²SCAN": -4.28, "PBEsol": -4.25, "PBEsol on the mesh": -3.76}, "principal_values_in_HSE06_MHz": [-12.1, -0.47, -0.42], "axis_of_b_in_HSE06": "0.39 0.92 -0.08", "quadrupole_coupling_eQVzz/h_MHz": {"HSE06": -0.47, "DD-PBE0": -0.47, "r²SCAN": -0.44, "PBEsol": -0.46, "PBEsol on the mesh": -0.43}, "η_in_HSE06": 0.58}, {"nucleus": "⁶⁷Zn", "count": 2, "place_Å": "-1.76 2.08 0.34", "from_the_nearest_atom_with_the_most_spin_Å": 2.3, "neighbours": "3 O at 1.95 to 1.96 Å and 1 S at 2.30 Å", "spin_on_each_atom": {"HSE06": 0.023, "DD-PBE0": 0.023, "r²SCAN": 0.021, "PBEsol": 0.023, "PBEsol on the mesh": 0.023}, "spin_in_its_sphere_in_HSE06": {"s": -0.002, "p": 0.004, "d": 0.011}, "isotropic_a_MHz": {"HSE06": -7.44, "DD-PBE0": -7.45, "r²SCAN": -9.78, "PBEsol": -4.72, "PBEsol on the mesh": -3.15}, "axial_b_MHz": {"HSE06": 2.23, "DD-PBE0": 2.24, "r²SCAN": 2.05, "PBEsol": 2.0, "PBEsol on the mesh": 2.0}, "principal_values_in_HSE06_MHz": [-11.0, -8.35, -2.98], "axis_of_b_in_HSE06": "0.86 -0.30 -0.41", "quadrupole_coupling_eQVzz/h_MHz": {"HSE06": 10.8, "DD-PBE0": 10.7, "r²SCAN": 9.35, "PBEsol": 8.94, "PBEsol on the mesh": 9.03}, "η_in_HSE06": 0.61}, {"nucleus": "⁶⁷Zn", "count": 1, "place_Å": "0.00 1.05 -2.52", "from_the_nearest_atom_with_the_most_spin_Å": 2.31, "neighbours": "3 O at 1.94 to 1.96 Å and 1 S at 2.31 Å", "spin_on_each_atom": {"HSE06": 0.022, "DD-PBE0": 0.022, "r²SCAN": 0.019, "PBEsol": 0.021, "PBEsol on the mesh": 0.022}, "spin_in_its_sphere_in_HSE06": {"s": -0.001, "p": 0.003, "d": 0.011}, "isotropic_a_MHz": {"HSE06": -6.44, "DD-PBE0": -6.41, "r²SCAN": -8.38, "PBEsol": -3.64, "PBEsol on the mesh": -2.29}, "axial_b_MHz": {"HSE06": 2.33, "DD-PBE0": 2.33, "r²SCAN": 2.07, "PBEsol": 1.96, "PBEsol on the mesh": 2.04}, "principal_values_in_HSE06_MHz": [-8.82, -8.7, -1.79], "axis_of_b_in_HSE06": "0.00 0.24 0.97", "quadrupole_coupling_eQVzz/h_MHz": {"HSE06": 11.8, "DD-PBE0": 11.7, "r²SCAN": 9.97, "PBEsol": 9.5, "PBEsol on the mesh": 9.75}, "η_in_HSE06": 0.57}, {"nucleus": "¹⁷O", "count": 2, "place_Å": "-1.61 2.07 -3.01", "from_the_nearest_atom_with_the_most_spin_Å": 3.48, "neighbours": "4 Zn at 1.96 to 1.98 Å", "spin_on_each_atom": {"HSE06": 0.015, "DD-PBE0": 0.015, "r²SCAN": 0.015, "PBEsol": 0.016, "PBEsol on the mesh": 0.016}, "spin_in_its_sphere_in_HSE06": {"p": 0.013}, "isotropic_a_MHz": {"HSE06": -2.52, "DD-PBE0": -2.45, "r²SCAN": -2.52, "PBEsol": -1.29, "PBEsol on the mesh": -2.15}, "core's_part_of_a_in_HSE06_MHz": 2.21, "axial_b_MHz": {"HSE06": -2.71, "DD-PBE0": -2.72, "r²SCAN": -2.77, "PBEsol": -2.7, "PBEsol on the mesh": -2.61}, "principal_values_in_HSE06_MHz": [-7.93, 0.21, 0.17], "axis_of_b_in_HSE06": "0.58 -0.32 0.75", "quadrupole_coupling_eQVzz/h_MHz": {"HSE06": -0.48, "DD-PBE0": -0.48, "r²SCAN": -0.51, "PBEsol": -0.54, "PBEsol on the mesh": -0.51}, "η_in_HSE06": 0.16}, {"nucleus": "⁶⁷Zn", "count": 2, "place_Å": "1.60 -1.63 2.79", "from_the_nearest_atom_with_the_most_spin_Å": 4.14, "neighbours": "4 O at 1.90 to 2.03 Å", "spin_on_each_atom": {"HSE06": 0.001, "DD-PBE0": 0.001, "r²SCAN": 0.004, "PBEsol": 0.005, "PBEsol on the mesh": 0.005}, "spin_in_its_sphere_in_HSE06": {"s": -0.001, "d": 0.002}, "isotropic_a_MHz": {"HSE06": -3.91, "DD-PBE0": -3.87, "r²SCAN": -4.78, "PBEsol": -3.26, "PBEsol on the mesh": -3.8}, "axial_b_MHz": {"HSE06": -0.32, "DD-PBE0": -0.34, "r²SCAN": -0.58, "PBEsol": -0.62, "PBEsol on the mesh": -0.68}, "principal_values_in_HSE06_MHz": [-4.55, -3.89, -3.28], "quadrupole_coupling_eQVzz/h_MHz": {"HSE06": -12.3, "DD-PBE0": -12.3, "r²SCAN": -11.6, "PBEsol": -11.3, "PBEsol on the mesh": -11.3}, "η_in_HSE06": 0.73}], "agreement_between_methods": {"about": "Each is against HSE06. The overlap is 1 − Σ|s − s′|/Σ(|s| + |s′|) over all atoms, and is 1 where their spins are the same. The counts and the mean are over the shells above that have a principal value of 5 MHz or more in HSE06, and the mean is of the changes' sizes, in the principal value whose axis lies nearest to that of HSE06's largest. DD-PBE0 has nearly HSE06's share of exact exchange in this host, so their agreement is little test.", "DD-PBE0": {"overlap_of_the_atoms'_spins": 0.99, "shells_with_the_same_sign_of_a": "7 of 7", "same_strongest_shell": true, "mean_change_in_the_largest_principal_value_percent": 1}, "r²SCAN": {"overlap_of_the_atoms'_spins": 0.86, "shells_with_the_same_sign_of_a": "7 of 7", "same_strongest_shell": true, "mean_change_in_the_largest_principal_value_percent": 14}, "PBEsol": {"overlap_of_the_atoms'_spins": 0.81, "shells_with_the_same_sign_of_a": "7 of 7", "same_strongest_shell": true, "mean_change_in_the_largest_principal_value_percent": 18}}, "host_crystal": {"space_group": "P6_3mc", "primitive_cell_Å": ["3.2354 0.0000 0.0000", "-1.6177 2.8020 0.0000", "0.0000 0.0000 5.2115"], "supercell_matrix": [[2, 4, -1], [1, -3, -1], [-4, -3, -1]], "nearest_image_Å": 12.4}, "run_times": ["a rough start in PBEsol or PBEsol+U, an HSE06 relaxation, and the couplings in HSE06 and then in the three other methods, and in PBEsol on a mesh, in VASP (139 atoms): 4,485 s on 32 vCPUs (AMD EPYC)."]}